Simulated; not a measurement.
{"formula": "V3Rh2Pd3", "space_group": "Immm", "property": "relaxed structure and formation energy", "method": {"name": "r²SCAN", "program": "dft", "known_error": "On magnetic metals in our tests, it missed measured formation enthalpies by 0.08 eV per atom and volumes by 2% on average. Its competing phases and elements may have used any of our builds. Put on one zero, their energies agreed within 0.13 meV per atom in nine of ten, but about one magnetic run in fifty ended in another state."}, "notes": ["A learned potential took the relaxation's first steps, and DFT finished it. No distortion of lower symmetry was looked for, except any that an order of spins or orbitals brings, so the crystal may be unstable against one.", "The hull is built from a list of measured and predicted phases of these elements, in the same method. Most of those were relaxed by a learned potential and then loosely by DFT, which in a few left the potential's cell as it was.", "In our tests the cohesive energies of 22 transition metals missed by 0.4 eV per atom on average, and a compound carries its elements' errors in proportion.", "The states at the Fermi level are averaged over about 0.1 eV.", "A label such as V1 counts that element's sites, in the structure's order.", "The formation energy is relative to bcc V, fcc Rh and fcc Pd (ferromagnetic in r²SCAN, unlike the real metal; the moments lower that metal by about 10 meV per Pd atom).", "Our list of phases has no other structure of this formula, so none was compared.", "r²SCAN can give a metal moments that are too large, or that the real one lacks, and can choose the wrong order.", "r²SCAN's large moments on V made several metals' volumes over 5% too large in our tests."], "values": {"formation_energy_eV_per_atom": -0.287, "energy_above_hull_meV_per_atom": 81, "cohesive_energy_eV_per_atom": 4.94, "band_gap_eV": 0.0, "states_at_fermi_level_per_eV_per_atom": 0.77, "unenhanced_sommerfeld_coefficient_mJ_per_K2_per_mol_of_atoms": 1.81, "density_g_per_cm3": 9.92, "volume_Å3_per_atom": 14.19, "magnetic_order": "antiferromagnetic", "kind_of_order_is_decided_in_this_method": true, "net_moment_μB_per_formula_unit": 0.0, "dimensions_of_bonding": 3, "is_polar": false, "nearest_neighbours_Å": {"V–Rh": 2.55, "V–Pd": 2.66, "Pd–Pd": 2.69}, "neighbours": {"V1": "8 Pd (4 at 2.66 and 4 at 2.72 Å) and 4 V at 2.88 Å [cuboctahedron]", "V2": "4 Rh (2 at 2.55 and 2 at 2.60 Å), 6 Pd (4 at 2.74 and 2 at 2.85 Å) and 2 V at 2.88 Å [cuboctahedron]", "Rh": "4 V (2 at 2.55 and 2 at 2.60 Å), 4 Rh at 2.73 Å and 4 Pd at 2.75 Å [cuboctahedron]", "Pd1": "4 Pd at 2.69 Å and 8 V (4 at 2.72 and 4 at 2.85 Å) [cuboctahedron]", "Pd2": "6 V (2 at 2.66 and 4 at 2.74 Å), 2 Pd at 2.69 Å and 4 Rh at 2.75 Å [cuboctahedron]"}, "lowest_mixture_of_other_formulas": [{"formula": "VPd2", "space_group": "Immm", "share_of_atoms": 0.562, "formation_energy_eV_per_atom": -0.314, "structure_is_from": "the Materials Project"}, {"formula": "VRh", "space_group": "Cmmm", "share_of_atoms": 0.312, "formation_energy_eV_per_atom": -0.442, "structure_is_from": "the Materials Project"}, {"formula": "VRh3", "space_group": "P6_3/mmc", "share_of_atoms": 0.125, "formation_energy_eV_per_atom": -0.424, "structure_is_from": "the Materials Project"}], "energy_above_that_mixture_meV_per_atom": 81}, "structure": {"cell": {"a": 3.816, "b": 3.891, "c": 15.29}, "sites": [["V", "2a", 0, 0, 0], ["V", "4j", 0.5, 0, 0.3616], ["Rh", "4i", 0, 0, 0.2514], ["Pd", "2c", 0.5, 0.5, 0], ["Pd", "4j", 0.5, 0, 0.1216]], "relaxed_in": "r²SCAN", "before_relaxation": {"source": "a calculated one from the Alexandria database", "space_group": "Immm", "cell": {"a": 3.861, "b": 3.91, "c": 15.09}, "sites": [["V", "2a", 0, 0, 0], ["V", "4j", 0.5, 0, 0.3664], ["Rh", "4i", 0, 0, 0.2525], ["Pd", "2c", 0.5, 0.5, 0], ["Pd", "4j", 0.5, 0, 0.1206]]}}, "notes_on_the_results": {"notes": ["The VRh₃ in the mixture lies 9 meV per atom below a measured form, which is in space group Pm-3m (COD 1523066)."]}, "run_times": {"relaxation_and_ground_state": ["The learned potential PET-OMat, first guess at the structure, which DFT may not use (8 atoms): 7 s on 4 vCPUs (Intel Xeon).", "r²SCAN single point, 8 runs (8 atoms): from 12 s (320 k-points, light settings) to 60 s (320 k-points, spin-polarised, light settings) on 4 vCPUs (Intel Xeon), summing to 3.8 min.", "r²SCAN single point, 11 runs (spin-polarised): from 9 s (16 atoms, 160 k-points, light settings) to 90 s (16 atoms, 400 k-points) on 16 vCPUs, summing to 5.6 min.", "r²SCAN relaxation, with its SCF unconverged (8 atoms, 384 k-points, spin-polarised, 1 step): 3.1 min on 16 vCPUs (Intel Xeon).", "r²SCAN relaxation (8 atoms, 384 k-points, spin-polarised, 8 steps): 5.5 min on 16 vCPUs (AMD EPYC).", "r²SCAN relaxation, 2 runs (16 atoms, 192 k-points, spin-polarised, 5 steps): 21 to 79 s each on 16 vCPUs.", "r²SCAN single point with band energies, 2 runs (16 atoms, 400 k-points, spin-polarised): 1.8 min (bands at 249 k-points) and 2.0 min (bands at 250 k-points) on 16 vCPUs (Intel Xeon).", "Together these used 5.5 vCPU-hours."]}}